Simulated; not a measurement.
{"film": "Mo", "face": "Mo(321)", "precursor": "Mo(N(CH3)2)4", "co_reactants": ["O2", "H2"], "about": "A calculated cycle of thermal atomic layer deposition (ALD), in growth on one face of the film itself, so it says nothing of nucleation on another material. Its values are calculated, and use a measurement only where they say so. The precursor and the process may never have been tried, and volatility wasn't calculated. * marks an adsorbed species, (g) a gas and (s) a solid. Formulas show which atoms are joined, and no multiple bonds.", "caveat": "In rev-vdW-DF2's tests of this slab with Cl, CO and an adatom, a finer k-mesh than the energies' moved an energy of adsorption by up to 0.02 eV (0.9%), a wider cell (where the site was the same) by 0.010 eV (0.5%), and more held layers by 0.007 eV (0.4%), where the percentages are of those energies' mean size.", "series": ["Thermal ALD on Mo(321) with O2 and then H2, in which the metal's precursor changes", "Thermal ALD on Mo(321) from Mo(N(CH3)2)4, in which the co-reactant changes", "Thermal ALD from Mo(N(CH3)2)4 and O2 and then H2, in which the film or its face changes"], "conditions": "Mo(N(CH3)2)4 at 10 Pa for 2 s, then O2 at 100 Pa for 10 s, then H2 at 100 Pa for 10 s, each followed by 5 s in vacuum.", "method": {"slab": "The slab was cut from the crystal at rev-vdW-DF2's lattice (a = 3.149 Å), and is 8.2 Å thick, with its lowest 45% of atoms held. It has narrow (110) terraces, between close-packed steps.", "dft": "Plane-wave PAW DFT in our DFT code. Each adsorbed fragment and each step was calculated alone on a slab about 11 to 14 Å wide. Learned potentials proposed poses and paths, and rev-vdW-DF2 gave the structures and the adsorbates' harmonic vibrations. r²SCAN+rVV10, optB88-vdW and RPBE are single points on those. optB88-vdW is close kin to rev-vdW-DF2, so their agreement shows little. RPBE has no dispersion, and can leave a molecule unbound on those structures, which acts as a false barrier to its landing, so its kinetics means little for bulky precursors.", "network": "The steps were listed by rule: the loss of each ligand, the scissions of small fragments, chosen transfers of H and of ligands, and the ways to volatile products. A step outside that list may be faster. A metal complex or silane that any of our cycles doses is taken only in the pose in which it lands, even where a step makes it on the face. Some have a form that is lower by 0.2 to about 2 eV, so such a step can be far too slow. A larger ligand breaks down only by the one or two routes that a rough search with the learned potential PET-MAD found easiest, and takes H in one order. That choice matters: for one Ru precursor, adding other cycles' carbon fragments cut the growth 7 to 600 times, and the precursor's own deposition thousands of times.", "rates": "Harmonic transition-state theory, on the adsorbates' own modes less a saddle's lowest, with those under 50 cm⁻¹ raised to that, and ideal gases with their full entropy. There's no tunnelling, and equivalent paths count once. Diffusion and a molecule's landing in its adsorbed state are assumed to have no barrier. An atom joins or leaves a solid, with no barrier, as a bare adatom. On a flat face a lone one usually lies well above the solid, so the last ligand may leave more easily at a real step or island. A metal atom can also do so with one of the face's O, as at a kink, and in a further run with one halogen. Either can give etching, which may or may not be real. Where DFT's layers of a compound film's own elements, or of Al or Zn, gather into islands, atoms also pass straight between those and the solids, which can speed etching as well as growth, though a step's values are a lone adatom's. Other atoms first have to leave theirs.", "simulation": "Our own mean-field rate equations, with 15 sites a nm² and nothing fitted to measurements, ran from the clean face for up to 100 cycles. Residues can go on building up for thousands, so even a growth that isn't marked as still changing may later fall, or stop. By-products never return, one with a metal, Si or B but no C or H leaves no faster than its vapour pressure in that functional allows (where it isn't also a reactant, and the calculated solids and 100 Pa of O2 can make it up; RPBE's is often many powers of ten above the others', and can give false etching), and the face keeps its structure. In a cycle, residues stay on top and block the face, and a solid that their chemical potentials favour is only noted. The precursor was also run by itself, on the steps that all its cycles on this face share, and once more with its metal's carbides, nitrides, oxides and phosphides free to grow and one atomic layer of the film within reach. Any carbon of its own can also become graphite, with no barrier, in a third such run, and in no other. In those three its own O, and its N except on a nitride, are crowded as its other fragments are. No other solid has a surface of its own, so the model can miss the growth of an oxide that ends a real window. The cycles ended sooner only where they repeated exactly, or were very slow to integrate. Any others are marked as still changing if their deposit varied by over 5% plus 0.005 atoms a nm² in the last 30, unless they swing. A swing's mean can depend on the time steps. Bare foreign adatoms that are under 1e-20 a site name no solid, unless the face also holds islands of them, or bare carbon chains.", "crowding": "A fragment's binding weakens as in DFT's layers of it, or of one with the same two or more atoms other than H, and steeply beyond the densest, which a small cell can make too sharp for a large ligand. Any other, and NH3, is raised by the layer's spreading pressure times its van der Waals footprint, and if it's volatile by at most its binding. Any attraction in DFT's layers is left out, unless single atoms gather into islands. A gas with a calculated vapour pressure counts as volatile above 1e-4 Pa, a sharp switch that can itself start or stop the growth. Only this cycle's own layers lend their curves, so another cycle on this face may crowd the same fragment differently. A molecule that may lie on top of the layer takes almost no room, so one that evaporates slowly can pile up past a layer. A metal complex's saddle is raised as its reactants are, and any other by the mean of its two sides. There are no hydrogen bonds between unlike species, so NH3 and H2O are hindered too much. In 5678 of our rev-vdW-DF2 calculations of a fragment or a saddle in a layer of another, made after this rule was chosen, the mean rise was 0.52 eV, and 0.80 eV by this rule, whose mean error was 0.50 eV (77% of the rises' mean size). 40% of those layers were of O, CO, Cl or F, and 75% on pure metals. A full layer can jam, since a step's products need their whole size in it, which can give a false lack of growth. Growth can be very sensitive to those sizes: making one residue 7% smaller cut one cycle's a hundredfold, and giving fragments that differ only in H their own sizes, in place of one, moved some onsets by over 200 K, in several functionals alike. The model also assumes that H crowds only H, that bare metal atoms crowd only each other, that a co-reactant's own O, N, halogen, Si, B, Al or Zn species crowd only each other (but for O beside a halide or oxide precursor), and that all the rest crowd each other. In DFT's layers those groups do crowd each other. The assumption stands in for a real layer's defects and for reactions on top of it, so the groups' amounts can add up to more than a real face holds. One further run has a single group. Where a layer was calculated in two cells, and its lone fragment binds more strongly in the wider one than in the narrower, that gain is left out, as is any smaller repulsion."}, "checks_against_measurements": ["This model missed our pass mark against published processes (70% of each outcome right, and temperatures within 50 K, better than guessing their median and 75% in order). So did an earlier version, whose cases guided its changes. It ran at its own doses, on flat faces, and is fitted to no case, but wasn't built blind to any. Growth counted, self-limited or not, at any temperature that the paper tried, unless one foreign solid stayed favoured. The figures are rev-vdW-DF2's. Its new cases are too few for a pass. Of 6 processes that grew the metal, it grew it in 3, but all of those are just old cases with one more dose. In 6 that grew an oxide or a nitride, it grew no metal, but nothing else either. For 7 precursors, its temperatures of decomposition were a mean 219 K from the published ones (42% of the absolute temperature; +162 K with its sign), or 120 K (23%; +40 K) if their carbon can become graphite, against 85 K for guessing their median. Many of the published ones are only upper bounds, and one is disputed. On the old cases, which are no test of the changes, it grew the metal in 19 of the 24 that did (RPBE in 4, and rev-vdW-DF2 in 2 if every adsorbate crowds every other), and wrongly in 3 of the 11 that didn't. It was off by 78 K (16%; +58 K) in 18 lowest reported temperatures of growth, against 47 K for guessing, and by 267 K (50%; +255 K) in 8 of decomposition, or 126 K (24%; +37 K) with graphite, against 86 K. Temperatures outside 50 to 650 °C count as those ends, and without graphite 9 of the 15 precursors didn't decompose below 650 °C. Most of the processes that grew the metal burn the ligands of Ru, Rh or Ir, and none confirms the model's growth from a chloride, or of a silicide or an aluminide.", "Against the tabulated enthalpies of 26 whole reactions of 12 precursors (halides, carbonyls and RuO₄), for each molecule of precursor, the mean absolute error was 1.57 eV (47% of the mean size) in rev-vdW-DF2, 1.59 (47%) in r²SCAN+rVV10, 1.94 (57%) in optB88-vdW and 1.76 (52%) in RPBE. Every one was too far uphill in every method, so the methods' spread doesn't show this error. VASP repeated three of them in all but RPBE, and was a further 0.05 to 0.36 eV uphill (2% to 13% of the error). In rev-vdW-DF2, 93 differences between them of over 0.3 eV (5.1 on average) were 15% off, and 95% had the right sign. So rev-vdW-DF2 missed our pass mark (0.5 eV and 15%). For 3 that burn two precursors' ligands, the mean absolute error was 5.53 eV (8.9% of the mean size) in rev-vdW-DF2, 4.46 (7.1%) in r²SCAN+rVV10, 5.67 (9.1%) in optB88-vdW and 4.88 (7.8%) in RPBE. So rev-vdW-DF2 missed our pass mark (the same).", "Against 15 barriers of small molecules on Ru, Rh, Ir and NiAl, derived from measurements (three are those of functionals that match molecular beams, one of them RPBE), the mean absolute error was 0.41 eV (46% of the mean size) in rev-vdW-DF2, 0.50 (55%) in r²SCAN+rVV10, 0.35 (39%) in optB88-vdW and 0.16 (18%) in RPBE. On average rev-vdW-DF2 put the 7 from the gas 0.56 eV (77%) too low, the 5 splittings on the surface 0.29 eV (31%) too low and the 3 recombinations 0.28 eV (22%) too high. In rev-vdW-DF2, 29 differences between them of over 0.2 eV (0.87 on average) were 58% off, and 86% had the right sign. So rev-vdW-DF2 missed our pass mark (0.2 eV and 25%, with differences under 50% off and 85% right in sign). RPBE met it. Trends between faces are barely tested. No measured case had a halogen, a precursor or a large ligand, or was on Mo or a silicide.", "Against 9 binding energies of H, O and small molecules on Ru, Rh and Ir, derived from measurements, the mean absolute error was 0.33 eV (29% of the mean size) in rev-vdW-DF2, 0.49 (43%) in r²SCAN+rVV10, 0.33 (29%) in optB88-vdW and 0.29 (25%) in RPBE. In rev-vdW-DF2, all of them were too strong. RPBE's error is mostly that of NH₃ and two alkanes, which it binds too weakly or not at all. In rev-vdW-DF2, 7 differences between them of over 0.2 eV (0.61 on average) were 25% off, and 100% had the right sign. So rev-vdW-DF2 missed our pass mark (0.2 eV and 25%, with differences under 50% off and 85% right in sign). Trends between faces are barely tested. No measured case had a halogen, a precursor or a large ligand, or was on Mo or a compound."], "this_network": {"fragments": 71, "steps": {"with a saddle": 136, "with no saddle on their lowest proposed path": 4, "with an estimated top": 1}, "layers": 17}, "how_steps_are_given": "Each functional's list is the reaction energy and the barrier (electronic, in eV), and log10 of the rate constant per second at 200, 300 and 400 °C. All are for the bare face, and count from reactants that lie apart, so crowding changes them. A rate is the constant times each reactant's coverage, and a landing's is for one site at its dose's pressure. The bonds and the prefactor are rev-vdW-DF2's, and the prefactor goes with the electronic barrier at 300 °C. The lists of fastest steps rank only scissions, chosen transfers and desorption, and not additions or most other reverse steps, which may be faster.", "cycle": {"simulation": "rev-vdW-DF2's at 375 °C", "outcome": "self-limited growth", "its last cycle's balance for each Mo atom, to two figures, without traces but with side reactions, which an endless supply of gas can make huge": "Mo(N(CH3)2)4(g) + 7.6 O2(g) → Mo(s) + 0.14 CH3NCH2(g) + 5.9 CO2(g) + 1.8 CO(g) + 10 H2(g) + 1.9 N2(g) + 1.5 H2O(g)", "route": "One closed route along that cycle's net flows, for one unit of Mo. Others run beside it, so its net reaction needn't be the balance. On balance this route takes up no H2.", "net": {"reaction": "Mo(N(CH3)2)4(g) + 8 O2(g) → Mo(s) + 8 CO2(g) + 12 H2(g) + 2 N2(g)", "electronic energy, and free energy at 200, 300 and 400 °C with each gas at 1 bar, in eV": {"rev-vdW-DF2": [-28.77, -38.43, -39.98, -41.57], "r²SCAN+rVV10": [-27.41, -37.06, -38.62, -40.21], "optB88-vdW": [-28.92, -38.58, -40.13, -41.72], "RPBE": [-29.34, -38.99, -40.55, -42.13]}, "agreement": "The functionals agree on the sign at 300 °C, where they differ by up to 1.93 eV, or 5% of its mean size.", "by_other_methods": {"about": "Enthalpy at 298 K, partly from measurement. The gases and the solid's free atoms are in each method, in Gaussians, with rev-vdW-DF2's vibrations. The atoms condense by their elements' measured enthalpies of sublimation (CRC Handbook, 2000), and a compound forms from its elements in rev-vdW-DF2. It has no spin–orbit coupling, whose lowering of a heavy atom would put deposition further downhill. No rate or simulation uses it. Against the tabulated enthalpies of 12 reductions of gaseous halides and oxides by H₂, the mean absolute error was 0.46 eV (20% of the mean size) in ωB97M-V, 0.55 (23%) in ωB97M(2) and 0.35 (15%) in CCSD(T). So ωB97M-V missed our pass mark (0.5 eV and 15%). On the 26 reactions by which the slabs' methods were checked, the mean absolute error was 0.72 eV (21% of the mean size) in ωB97M-V, 0.85 (25%) in ωB97M(2) and 0.32 (9.4%) in CCSD(T). On the 3 that burn ligands, the mean absolute error was 1.68 eV (2.7% of the mean size) in ωB97M-V, 1.68 (2.7%) in ωB97M(2) and 0.32 (2.1%) in CCSD(T) (on the 1 that gave a value). No scored case had Rh or Ir.", "enthalpy_at_25_°C_eV": {"CCSD(T)": -33.63, "ωB97M-V": -32.72, "ωB97M(2)": -32.93}}}, "doses": [{"dose": "Mo(N(CH3)2)4", "sum": "Mo(N(CH3)2)4(g) → Mo(s) + 12 H2(g) + 2 N2(g) + 8 C*", "steps": [{"step": "Mo(N(CH3)2)4(g) → Mo(N(CH3)2)4*", "rev-vdW-DF2": [-4.31, 0.0, 3.7, 3.6, 3.6], "r²SCAN+rVV10": [-4.8, 0.0, 3.7, 3.6, 3.6], "optB88-vdW": [-4.26, 0.0, 3.7, 3.6, 3.6], "RPBE": [-0.95, 0.0, 3.7, 2.9, 1.7]}, {"step": "Mo(N(CH3)2)4* → Mo(N(CH3)2)3* + N(CH3)2*", "note": "Its lowest proposed path had no saddle. Any further barrier is the height of a pose on that path over the lowest one.", "rev-vdW-DF2": [-2.25, 0.08, 11.8, 12.0, 12.0], "r²SCAN+rVV10": [-2.41, 0.04, 12.2, 12.3, 12.3], "optB88-vdW": [-2.2, 0.1, 11.6, 11.8, 11.9], "RPBE": [-2.38, 0.15, 11.1, 11.4, 11.5], "log10_prefactor": 12.7}, {"step": "Mo(N(CH3)2)3* → Mo(N(CH3)2)2* + N(CH3)2*", "rev-vdW-DF2": [-1.23, 0.03, 12.6, 12.7, 12.7], "r²SCAN+rVV10": [-1.22, 0.02, 12.6, 12.7, 12.7], "optB88-vdW": [-1.25, 0.02, 12.7, 12.7, 12.7], "RPBE": [-1.6, 0.0, 13.0, 13.1, 13.1], "bonds_at_the_saddle": "Mo–N 2.71 Å", "log10_prefactor": 12.9}, {"step": "Mo(N(CH3)2)2* → Mo(N(CH3)2)* + N(CH3)2*", "rev-vdW-DF2": [-0.42, 0.38, 8.5, 9.2, 9.7], "r²SCAN+rVV10": [-0.48, 0.39, 8.4, 9.2, 9.7], "optB88-vdW": [-0.43, 0.37, 8.6, 9.3, 9.8], "RPBE": [-0.8, 0.37, 8.6, 9.3, 9.8], "bonds_at_the_saddle": "Mo–N 2.56 Å", "log10_prefactor": 12.6}, {"step": "Mo(N(CH3)2)* → Mo* + N(CH3)2*", "rev-vdW-DF2": [-0.37, 0.35, 9.1, 9.7, 10.2], "r²SCAN+rVV10": [-0.36, 0.35, 9.0, 9.7, 10.1], "optB88-vdW": [-0.38, 0.35, 9.0, 9.7, 10.2], "RPBE": [-0.37, 0.43, 8.3, 9.0, 9.6], "bonds_at_the_saddle": "Mo–N 2.53 Å", "log10_prefactor": 12.8}, {"step": "N(CH3)2* → CH3NCH2* + H*", "times": "4", "rev-vdW-DF2": [-0.34, 0.49, 8.8, 9.5, 10.0], "r²SCAN+rVV10": [-0.45, 0.48, 9.0, 9.6, 10.1], "optB88-vdW": [-0.24, 0.56, 8.0, 8.9, 9.5], "RPBE": [-0.16, 0.57, 7.9, 8.8, 9.4], "bonds_at_the_saddle": "C–H 1.56 Å", "log10_prefactor": 13.8}, {"step": "CH3NCH2* → CH3NCH* + H*", "times": "4", "rev-vdW-DF2": [-0.47, 0.46, 9.3, 10.0, 10.5], "r²SCAN+rVV10": [-0.57, 0.52, 8.7, 9.5, 10.1], "optB88-vdW": [-0.45, 0.49, 9.1, 9.8, 10.3], "RPBE": [-0.41, 0.46, 9.4, 10.1, 10.6], "bonds_at_the_saddle": "C–H 1.51 Å", "log10_prefactor": 14.1}, {"step": "CH3NCH* → CH3NC* + H*", "times": "4", "rev-vdW-DF2": [-0.43, 0.51, 9.2, 9.9, 10.5], "r²SCAN+rVV10": [-0.47, 0.58, 8.6, 9.4, 10.0], "optB88-vdW": [-0.44, 0.56, 8.7, 9.5, 10.1], "RPBE": [-0.43, 0.58, 8.5, 9.3, 10.0], "bonds_at_the_saddle": "C–H 1.48 Å", "log10_prefactor": 14.4}, {"step": "CH3NC* → CH3N* + C*", "times": "4", "rev-vdW-DF2": [-0.62, 0.8, 4.9, 6.3, 7.3], "r²SCAN+rVV10": [-0.72, 0.84, 4.5, 6.0, 7.1], "optB88-vdW": [-0.63, 0.8, 4.9, 6.3, 7.3], "RPBE": [-0.6, 0.84, 4.5, 6.0, 7.1], "bonds_at_the_saddle": "C–N 1.98 Å", "log10_prefactor": 13.4}, {"step": "CH3N* → CH2N* + H*", "times": "4", "rev-vdW-DF2": [-0.59, 0.46, 8.6, 9.2, 9.7], "r²SCAN+rVV10": [-0.7, 0.48, 8.4, 9.1, 9.5], "optB88-vdW": [-0.48, 0.54, 7.8, 8.5, 9.1], "RPBE": [-0.28, 0.62, 6.9, 7.8, 8.4], "bonds_at_the_saddle": "C–H 1.59 Å", "log10_prefactor": 13.3}, {"step": "CH2N* → HCN* + H*", "times": "4", "rev-vdW-DF2": [-0.39, 0.65, 7.8, 8.8, 9.5], "r²SCAN+rVV10": [-0.5, 0.7, 7.2, 8.3, 9.1], "optB88-vdW": [-0.4, 0.72, 7.1, 8.2, 9.0], "RPBE": [-0.55, 0.71, 7.2, 8.3, 9.1], "bonds_at_the_saddle": "C–H 1.57 Å", "log10_prefactor": 14.5}, {"step": "HCN* → CN* + H*", "times": "4", "rev-vdW-DF2": [-0.42, 0.55, 9.0, 9.8, 10.3], "r²SCAN+rVV10": [-0.51, 0.55, 9.0, 9.8, 10.3], "optB88-vdW": [-0.43, 0.61, 8.3, 9.2, 9.9], "RPBE": [-0.35, 0.68, 7.5, 8.6, 9.3], "bonds_at_the_saddle": "C–H 1.46 Å", "log10_prefactor": 14.6}, {"step": "CN* → C* + N*", "times": "4", "rev-vdW-DF2": [-0.22, 1.1, 1.3, 3.3, 4.7], "r²SCAN+rVV10": [-0.23, 1.22, 0.1, 2.3, 3.9], "optB88-vdW": [-0.23, 1.1, 1.4, 3.4, 4.8], "RPBE": [-0.24, 1.14, 1.0, 3.0, 4.5], "bonds_at_the_saddle": "C–N 2.05 Å", "log10_prefactor": 13.0}, {"step": "2 H* → H2*", "times": "12", "rev-vdW-DF2": [1.09, 1.13, 1.6, 3.8, 5.3], "r²SCAN+rVV10": [1.22, 1.23, 0.1, 2.6, 4.3], "optB88-vdW": [1.1, 1.15, 1.4, 3.6, 5.1], "RPBE": [1.1, 1.13, 1.5, 3.7, 5.2], "bonds_at_the_saddle": "H–H 1.11 Å", "log10_prefactor": 13.7}, {"step": "H2* → H2(g)", "times": "12", "rev-vdW-DF2": [0.44, 0.44, 10.3, 11.0, 11.5], "r²SCAN+rVV10": [0.57, 0.57, 8.9, 9.9, 10.5], "optB88-vdW": [0.41, 0.41, 10.6, 11.3, 11.8], "RPBE": [0.27, 0.27, 12.1, 12.5, 12.8], "log10_prefactor": 14.9}, {"step": "2 N* → N2*", "times": "2", "rev-vdW-DF2": [1.49, 1.7, -5.1, -2.0, 0.3], "r²SCAN+rVV10": [1.68, 1.91, -7.3, -3.8, -1.3], "optB88-vdW": [1.53, 1.74, -5.5, -2.3, 0.0], "RPBE": [1.61, 1.84, -6.6, -3.2, -0.8], "bonds_at_the_saddle": "N–N 1.72 Å", "log10_prefactor": 13.0}, {"step": "N2* → N2(g)", "times": "2", "rev-vdW-DF2": [1.91, 1.91, -3.3, 0.2, 2.6], "r²SCAN+rVV10": [2.03, 2.03, -4.6, -0.9, 1.7], "optB88-vdW": [1.79, 1.79, -2.1, 1.2, 3.5], "RPBE": [0.99, 0.99, 6.4, 8.2, 9.5], "log10_prefactor": 17.0}, {"step": "Mo* → Mo(s)", "reaction_energy_eV": {"rev-vdW-DF2": -0.52, "r²SCAN+rVV10": -0.58, "optB88-vdW": -0.5, "RPBE": -0.5}}]}, {"dose": "O2", "sum": "8 O2(g) + 8 C* → 8 CO2(g)", "steps": [{"step": "O2(g) → O2*", "times": "8", "rev-vdW-DF2": [-3.82, 0.0, 5.2, 5.1, 5.1], "r²SCAN+rVV10": [-3.92, 0.0, 5.2, 5.1, 5.1], "optB88-vdW": [-3.86, 0.0, 5.2, 5.1, 5.1], "RPBE": [-3.13, 0.0, 5.2, 5.1, 5.1]}, {"step": "O2* → 2 O*, with no saddle by assumption", "times": "8", "note": "Many starts of O2* fell apart as they relaxed on the learned potential PET-MAD, so the simulation lets it split and rejoin with no saddle, beside any path that has one. DFT didn't test that.", "reaction_energy_eV": {"rev-vdW-DF2": -4.68, "r²SCAN+rVV10": -4.94, "optB88-vdW": -4.68, "RPBE": -4.44}}, {"step": "C* + O* → CO*", "times": "8", "rev-vdW-DF2": [1.35, 1.9, -6.9, -3.4, -0.9], "r²SCAN+rVV10": [1.5, 2.06, -8.6, -4.8, -2.1], "optB88-vdW": [1.36, 1.9, -6.9, -3.4, -0.9], "RPBE": [1.21, 1.83, -6.2, -2.8, -0.4], "bonds_at_the_saddle": "C–O 1.81 Å", "log10_prefactor": 13.3}, {"step": "CO* + O* → CO2*", "times": "8", "rev-vdW-DF2": [1.21, 1.62, -5.1, -2.0, 0.1], "r²SCAN+rVV10": [1.28, 1.73, -6.2, -3.0, -0.7], "optB88-vdW": [1.2, 1.6, -4.9, -1.9, 0.2], "RPBE": [1.24, 1.69, -5.8, -2.6, -0.4], "bonds_at_the_saddle": "C–O 1.65 Å", "log10_prefactor": 12.2}, {"step": "CO2* → CO2(g)", "times": "8", "rev-vdW-DF2": [2.07, 2.07, -5.6, -1.8, 0.9], "r²SCAN+rVV10": [2.34, 2.34, -8.4, -4.1, -1.1], "optB88-vdW": [2.05, 2.05, -5.3, -1.5, 1.1], "RPBE": [1.08, 1.08, 5.0, 7.0, 8.3], "log10_prefactor": 16.5}]}]}, "competing_reactions": {"fastest_steps_of_each_reactant_and_ligand": {"Mo(N(CH3)2)4*": [{"step": "Mo(N(CH3)2)4* → Mo(N(CH3)2)3* + N(CH3)2*", "values": "as above"}, {"step": "Mo(N(CH3)2)4* → Mo(CH3NCH2)(N(CH3)2)3* + H*", "rev-vdW-DF2": [-0.79, 0.48, 9.2, 9.8, 10.4], "r²SCAN+rVV10": [-0.91, 0.54, 8.6, 9.4, 10.0], "optB88-vdW": [-0.81, 0.52, 8.8, 9.5, 10.1], "RPBE": [-1.17, 0.57, 8.2, 9.1, 9.7], "bonds_at_the_saddle": "C–H 1.45 Å", "log10_prefactor": 14.1}, {"step": "Mo(N(CH3)2)4* + O* → Mo(CH3NCH2)(N(CH3)2)3* + OH*", "rev-vdW-DF2": [-0.01, 0.99, 4.0, 5.7, 6.9], "r²SCAN+rVV10": [-0.05, 1.08, 3.0, 4.9, 6.2], "optB88-vdW": [-0.03, 0.95, 4.4, 6.1, 7.2], "RPBE": [-0.51, 0.64, 7.8, 8.8, 9.6], "bonds_at_the_saddle": "C–H 1.49 Å, H–O 1.17 Å", "log10_prefactor": 14.4}, {"step": "Mo(N(CH3)2)4* → Mo(N(CH3)2)4(g)", "rev-vdW-DF2": [4.31, 4.31, -23.7, -15.8, -10.2], "r²SCAN+rVV10": [4.8, 4.8, -28.9, -20.0, -13.8], "optB88-vdW": [4.26, 4.26, -23.2, -15.3, -9.8], "RPBE": [0.95, 0.95, 12.1, 13.1, 13.1], "log10_prefactor": 22.2}], "O2*": [{"step": "O2* → 2 O*", "note": "Its lowest proposed path had no saddle. Any further barrier is the height of a pose on that path over the lowest one.", "rev-vdW-DF2": [-4.68, 0.0, 13.0, 13.1, 13.1], "r²SCAN+rVV10": [-4.94, 0.0, 13.0, 13.1, 13.1], "optB88-vdW": [-4.68, 0.0, 13.0, 13.1, 13.1], "RPBE": [-4.44, 0.0, 13.0, 13.1, 13.1], "log10_prefactor": 13.1}, {"step": "O2* → O2(g)", "rev-vdW-DF2": [3.82, 3.82, -23.7, -16.7, -11.8], "r²SCAN+rVV10": [3.92, 3.92, -24.7, -17.6, -12.6], "optB88-vdW": [3.86, 3.86, -24.1, -17.1, -12.1], "RPBE": [3.13, 3.13, -16.4, -10.7, -6.7], "log10_prefactor": 16.9}], "H2*": [{"step": "H2* → 2 H*", "rev-vdW-DF2": [-1.09, 0.04, 13.0, 13.1, 13.1], "r²SCAN+rVV10": [-1.22, 0.01, 13.0, 13.1, 13.1], "optB88-vdW": [-1.1, 0.05, 13.0, 13.1, 13.1], "RPBE": [-1.1, 0.03, 13.0, 13.1, 13.1], "bonds_at_the_saddle": "H–H 1.11 Å", "log10_prefactor": 13.4}, {"step": "H2* → H2(g)", "values": "as above"}], "N(CH3)2*": [{"step": "N(CH3)2* → CH3NCH2* + H*", "values": "as above"}]}, "the_precursor_alone": {"about": "One dose and purge of the precursor on the clean face at 400 °C, in rev-vdW-DF2's simulation.", "gases_given_off_less_taken_up_per_nm2": {"H2(g)": 13, "N2(g)": 1.8, "Mo(N(CH3)2)4(g)": -1.1, "CH3NCH2(g)": 0.16}, "left_on_each_nm2": {"C*": 6.6, "C2*": 1.0, "N*": 0.73}, "one_of_its_routes": "Mo(N(CH3)2)4(g) → Mo(s) + 12 H2(g) + 2 N2(g) + 8 C*", "steps": [{"step": "Mo(N(CH3)2)4(g) → Mo(N(CH3)2)4*", "values": "as above"}, {"step": "Mo(N(CH3)2)4* → Mo(N(CH3)2)3* + N(CH3)2*", "values": "as above"}, {"step": "Mo(N(CH3)2)3* → Mo(N(CH3)2)2* + N(CH3)2*", "values": "as above"}, {"step": "Mo(N(CH3)2)2* → Mo(N(CH3)2)* + N(CH3)2*", "values": "as above"}, {"step": "Mo(N(CH3)2)* → Mo* + N(CH3)2*", "values": "as above"}, {"step": "N(CH3)2* → CH3NCH2* + H*", "times": "4", "values": "as above"}, {"step": "CH3NCH2* → CH3NCH* + H*", "times": "4", "values": "as above"}, {"step": "CH3NCH* → CH3NC* + H*", "times": "4", "values": "as above"}, {"step": "CH3NC* → CH3N* + C*", "times": "4", "values": "as above"}, {"step": "CH3N* → CH2N* + H*", "times": "4", "values": "as above"}, {"step": "CH2N* → HCN* + H*", "times": "4", "values": "as above"}, {"step": "HCN* → CN* + H*", "times": "4", "values": "as above"}, {"step": "CN* → C* + N*", "times": "4", "values": "as above"}, {"step": "2 H* → H2*", "times": "12", "values": "as above"}, {"step": "H2* → H2(g)", "times": "12", "values": "as above"}, {"step": "2 N* → N2*", "times": "2", "values": "as above"}, {"step": "N2* → N2(g)", "times": "2", "values": "as above"}, {"step": "Mo* → Mo(s)", "values": "as above"}]}, "by_thermodynamics": {"about": "Each reactant's most favourable overall reaction by itself or with the film, whatever its rate, among the calculated solids and this network's gases, by rev-vdW-DF2's free energy at 300 °C.", "Mo(N(CH3)2)4": {"reaction": "23 Mo(s) + Mo(N(CH3)2)4(g) → 8 Mo2C(s) + 4 Mo2N(s) + 12 H2(g)", "electronic energy, and free energy at 200, 300 and 400 °C with each gas at 1 bar, in eV": {"rev-vdW-DF2": [-6.61, -15.47, -16.73, -18.03], "r²SCAN+rVV10": [-4.98, -13.84, -15.09, -16.4], "optB88-vdW": [-6.14, -14.99, -16.25, -17.55], "RPBE": [-2.38, -11.24, -12.49, -13.79]}, "agreement": "The functionals agree on the sign at 300 °C, where they differ by up to 4.24 eV, or 28% of its mean size."}, "O2": {"reaction": "Mo(s) + O2(g) → MoO2(s)", "electronic energy, and free energy at 200, 300 and 400 °C with each gas at 1 bar, in eV": {"rev-vdW-DF2": [-6.27, -5.32, -5.13, -4.94], "r²SCAN+rVV10": [-6.48, -5.53, -5.34, -5.15], "optB88-vdW": [-6.56, -5.61, -5.42, -5.23], "RPBE": [-5.19, -4.23, -4.04, -3.86]}, "agreement": "The functionals agree on the sign at 300 °C, where they differ by up to 1.38 eV, or 28% of its mean size."}, "H2": "none"}, "decomposition_in_the_gas": {"method": "Single points in Gaussian bases in our DFT code, on PBE0-D3(BJ) structures, for the single steps that a search with the learned potential OrbMol-v2 found likeliest. Saddles have transition-state theory's rates, and bonds that break without one a ceiling, from rejoining at every collision. The rates are for 10 Pa of the vapour in 100 Pa of N2, and are forward ones alone, so less is lost where the products rejoin. Surfaces, chains and routes of several steps aren't counted, and can be far faster. Against 5 measured rates of silanes' and aluminium alkyls' eliminations at high pressure, the rates were off by a mean factor of 18.1 in ωB97M-V, 19.8 in PBE0-D3(BJ) and 86.0 in r²SCAN-D4. As free-energy barriers, in ωB97M-V, 8 differences between them of over 0.2 eV (0.68 on average) were 29% off, and 100% had the right sign. So ωB97M-V missed our pass mark (tenfold, with differences under 50% off and 85% right in sign). No transition metal's rate was checked, nor the slowing at low pressure. These rates aren't in the simulation.", "Mo(N(CH3)2)4": {"fastest_at_400_°C": "Mo(N(CH3)2)4 → Mo(N(CH3)2)3(CH3N) + CH3", "log10 of a ceiling on the calculated channels' forward rate per second at 200, 300 and 400 °C": {"ωB97M-V": [-1.0, 2.5, 5.1], "PBE0-D3(BJ)": [0.7, 4.1, 6.2], "r²SCAN-D4": [4.8, 6.6, 6.8], "ωB97M(2)": [0.7, 4.1, 6.2]}}, "O2": {"fastest_at_400_°C": "O2 → 2 O", "log10 of a ceiling on the calculated channels' forward rate per second at 200, 300 and 400 °C": {"ωB97M-V": [-48.3, -38.7, -32.0], "PBE0-D3(BJ)": [-49.1, -39.4, -32.5], "r²SCAN-D4": [-51.4, -41.2, -34.1], "ωB97M(2)": [-47.9, -38.4, -31.7], "CCSD(T)": [-45.8, -36.6, -30.2]}}, "H2": {"fastest_at_400_°C": "H2 → 2 H", "log10 of a ceiling on the calculated channels' forward rate per second at 200, 300 and 400 °C": {"ωB97M-V": [-39.8, -31.6, -25.8], "PBE0-D3(BJ)": [-38.0, -30.1, -24.5], "r²SCAN-D4": [-39.4, -31.3, -25.6], "ωB97M(2)": [-39.8, -31.6, -25.8], "CCSD(T)": [-40.2, -31.9, -26.1]}}}}, "simulated_growth": {"about": "Simulated every 25 °C. Growth is the metal's atoms a nm² in the last cycle, and counts from 0.15. It's unlimited, as in chemical vapour deposition, if it's over 30 or if a dose of the precursor by itself still deposits over a quarter as much after 200 to 1,900 s of it, on the shared steps, which lack any traps or routes that this cycle's add. That deposit may then still be changing, by tenfold or more. What one reactant deposits otherwise is named at about that share, and etching is a net loss of the metal. Such rates assume an endless supply of gas. Self-limited growth needn't be saturated, since the cycle may clear the residues that stop a reactant by itself. A window is where growth is self-limited, the metal's share of the deposit is within 9 at.% of the film's, the precursor doesn't go on depositing with its residues, and no foreign solid is named. One is named only if it's favoured at the end of every dose (in unlimited growth, of the precursor's), among the elements and the incomplete set of compounds, nearly all binary, that were calculated. The face also has to hold over one atom a nm² of each of its foreign elements, even if only in whole ligands, so a solid may be favoured within a window too. Of several, the one that gains most for each of its atoms is named, though another may be more stable. All four functionals put every checked deposition from a halide, a carbonyl or RuO4 too far uphill, by about half of its enthalpy's mean size, so a lack of growth, or etching, may be false even where they agree.", "doubt": "In the model all sites are alike, and each fragment and top has the best place that was found, so on this face every site can act as the step's edge, and the terraces have no paths of their own. The precursor's carbon has no sink in the model's main runs, so any that stays shuts the face, and limits the growth by assumption. A lack of deposition by the precursor alone, or a window's upper end, is therefore no sign that it's stable. In the other limit, if its carbon can also become graphite with no barrier, which may be too easy, the precursor alone first goes on depositing at 300 °C in rev-vdW-DF2. Only bare C atoms and chains become graphite, so any other fragments can jam the face, and delay that by over 100 K. MoO3 leaves as fast as its vapour pressure in the model allows at 350 °C in RPBE. That rate is an upper bound, and the pressure can be several powers of ten off, so any etching, onset or end of growth there is unsure. Up to 400 °C the film is etched as MoO3 in only some functionals (350 °C in RPBE), so that may be their error. At 350 °C that gas's vapour pressure is about 1e-16 Pa in rev-vdW-DF2, 1e-20 Pa in r²SCAN+rVV10, 1e-17 Pa in optB88-vdW and 1e-5 Pa in RPBE. Near or below the simulated amounts of C* and O*, DFT's layers rebuild the face or react, so their saturation is unsure, and a real face may go on reacting. Whether rev-vdW-DF2 has a window rests on which adsorbates are assumed to crowd each other.", "rev-vdW-DF2": {"outcomes": {"50 to 300 °C": "no growth of Mo, with solid MoO2 favoured", "325 °C": "self-limited growth, with solid MoO2 favoured", "350 to 650 °C": "self-limited growth"}, "°C": [100, 150, 200, 250, 300, 350, 400], "Mo in a cycle": [0, 0, 0, 0, 0.032, 1.1, 1.6], "Mo from the precursor alone, with no sink for its carbon": [0, 0, 0, 0, 0.0058, 0, 0], "Mo from the precursor alone, if its residues can form solids, and its carbon graphite, with no barrier": [0, 0, 0, 0.085, 0.35, 1.7, 6.3], "C left in broken ligands by its first dose": [8.8, 8.4, 7.7, 7.0, 6.6, 7.2, 8.6], "at_300_°C_where_the_cycles_give_no_growth": {"left_on_each_nm2": {"O*": 22, "MoO(N(CH3)2)*": 2.4, "N*": 1.1}}}, "r²SCAN+rVV10": {"outcomes": {"50 to 325 °C": "no growth of Mo, with solid MoO2 favoured", "350 to 375 °C": "self-limited growth, with solid MoO2 favoured", "400 to 650 °C": "self-limited growth"}, "°C": [100, 150, 200, 250, 300, 350, 400], "Mo in a cycle": [0, 0, 0, 0, 0, 0.57, 1.4], "Mo from the precursor alone, with no sink for its carbon": [0, 0, 0, 0, 0, 0, 0], "Mo from the precursor alone, if its residues can form solids, and its carbon graphite, with no barrier": [0, 0, 0.0085, 0.013, 0.19, 0.8, 3.7], "C left in broken ligands by its first dose": [9.2, 9.1, 8.7, 7.8, 7.3, 6.9, 8.0], "at_325_°C_where_the_cycles_give_no_growth": {"left_on_each_nm2": {"O*": 21, "MoO(N(CH3)2)*": 2.3, "N*": 1.5, "H*": 0.66}, "most_limiting_step": "None was confirmed. Making 2 OH* → H2O* + O* ten times faster both ways raises the growth a few cycles later from 0.058 to 0.097, the most of 28 tried that pile up no residue, but that gain fades. Over the last 20 of 200 more cycles the mean growth is 0.086 with that haste, and 0.058 without. No other step was followed so long."}}, "optB88-vdW": {"outcomes": {"50 to 325 °C": "no growth of Mo, with solid MoO2 favoured", "350 °C": "self-limited growth, with solid MoO2 favoured", "375 to 650 °C": "self-limited growth"}, "°C": [100, 150, 200, 250, 300, 350, 400], "Mo in a cycle": [0, 0, 0, 0, 0, 0.94, 1.7], "Mo from the precursor alone, with no sink for its carbon": [0, 0, 0, 0, 0.016, 0.0066, 0], "Mo from the precursor alone, if its residues can form solids, and its carbon graphite, with no barrier": [0, 0.0097, 0, 0.044, 0.21, 1.2, 5.7], "C left in broken ligands by its first dose": [8.6, 8.3, 7.6, 6.7, 6.5, 6.7, 8.0], "at_325_°C_where_the_cycles_give_no_growth": {"left_on_each_nm2": {"O*": 22, "MoO(N(CH3)2)*": 2.4, "N*": 1.1}, "most_limiting_step": "2 OH* → H2O* + O*, in the dose and purge of H2. Its barrier on the bare face is 0.99 eV. Made ten times faster both ways, it raises the growth a few cycles later from 0.035 to 0.056, the most of 25 tried that pile up no residue. Over the last 20 of 200 more cycles the mean growth is 0.053 with that haste, and 0.035 without."}}, "RPBE": {"outcomes": {"50 to 325 °C": "no growth of Mo, with solid Mo4O11 favoured", "350 °C": "etching, with solid Mo4O11 favoured", "375 to 400 °C": "no growth of Mo, with solid Mo4O11 favoured", "425 to 650 °C": "etching"}, "°C": [100, 150, 200, 250, 300, 350, 400], "Mo in a cycle": [0, 0, 0, 0, 0, -3.5, -0.018], "Mo from the precursor alone, with no sink for its carbon": [0, 0, 0, 0, 0, 0, 0], "Mo from the precursor alone, if its residues can form solids, and its carbon graphite, with no barrier": [0, 0, 0, 0, 0, 0, 0], "C left in broken ligands by its first dose": [5.4, 5.2, 4.9, 4.8, 4.6, 4.5, 4.4], "at_400_°C_where_the_cycles_give_no_growth": {"left_on_each_nm2": {"O*": 16, "N*": 5.4}}}, "rev-vdW-DF2, if every adsorbate crowds every other": {"50 °C": "no growth of Mo, with solid MoO2 favoured; the precursor by itself deposits more if its residues can form Mo2C", "75 to 100 °C": "no growth of Mo, with solid C favoured; the precursor by itself deposits more if its residues can form Mo2C", "125 °C": "no growth of Mo, with solid C favoured; the precursor by itself deposits more if its residues can form MoC", "150 to 225 °C": "no growth of Mo, with solid C favoured; the precursor by itself deposits more if its residues can form Mo2C", "250 °C": "no growth of Mo, with solid MoO2 favoured; the precursor by itself deposits more if its residues can form Mo2C", "275 to 650 °C": "no growth of Mo, with solid MoO2 favoured; the precursor by itself deposits more if its residues can form MoC"}}, "one_simulated_cycle": {"about": "Cycle 11 of rev-vdW-DF2's simulation at 375 °C, on each nm². Only the largest amounts are given.", "doses": [{"dose": "Mo(N(CH3)2)4", "gases_given_off_less_taken_up": {"H2(g)": 16, "N2(g)": 2.7, "CO(g)": 2.5, "CO2(g)": 1.8, "Mo(N(CH3)2)4(g)": -1.4, "CH3NCH2(g)": 0.2}, "left_after_its_purge": {"O*": 13, "C*": 5.3, "N*": 2.5, "C2*": 0.55, "MoO2*": 0.2}}, {"dose": "O2", "gases_given_off_less_taken_up": {"O2(g)": -10, "CO2(g)": 6.4}, "left_after_its_purge": {"O*": 21, "N*": 2.6, "MoO3*": 0.2}}, {"dose": "H2", "gases_given_off_less_taken_up": {"H2(g)": -2.1, "H2O(g)": 2.1}, "left_after_its_purge": {"O*": 19, "N*": 2.6, "MoO3*": 0.14}}]}, "simulated_window_up_to_400_°C": {"rev-vdW-DF2": "350 to 400 °C", "r²SCAN+rVV10": "400 °C", "optB88-vdW": "375 to 400 °C", "RPBE": "none", "agreement": "The functionals disagree on whether there is one.", "rev-vdW-DF2, if every adsorbate crowds every other": "none", "what the precursor's own deposition leaves of each window if its carbon can also become graphite with no barrier": {"rev-vdW-DF2": "none", "r²SCAN+rVV10": "none", "optB88-vdW": "none"}, "caveat": "Within rev-vdW-DF2's window, a long dose of the precursor by itself favours solid MoC. It might go on decomposing on that solid, which the model can't show, so a real window may end far lower.", "solids_within_a_cycle": "At 375 °C rev-vdW-DF2 favours solid MoC after Mo(N(CH3)2)4, by 0.31 eV an atom; and MoO2 after O2, by 1.53 eV an atom; and MoO2 after H2, by 0.40 eV an atom. The model keeps such atoms on top, for another dose to remove, so a real film may be less pure, or that solid.", "self-limited growth, without the window's other conditions": {"rev-vdW-DF2": "325 to 400 °C", "r²SCAN+rVV10": "350 to 400 °C", "optB88-vdW": "350 to 400 °C", "RPBE": "none"}}}